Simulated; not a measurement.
{"step": "CCOH* → CCO* + H*", "face": "Ru(10-11)", "about": "Part of a network of reactions for the thermal atomic layer deposition of Ru on itself. The slab was cut from the crystal at rev-vdW-DF2's lattice (a = 2.711, c = 4.276 Å), and is 6.5 Å thick, with its lowest 50% of atoms held. In rev-vdW-DF2 its surface energy is 10% above that of the lowest face that was tried, (0001). In rev-vdW-DF2's tests of this slab with Cl, CO and an adatom, a finer k-mesh than the energies' moved an energy of adsorption by up to 0.02 eV (1.0%), a wider cell (where the site was the same) by 0.008 eV (0.4%), and more held layers by 0.09 eV (4.8%), where the percentages are of those energies' mean size.", "method": "Plane-wave PAW DFT in our DFT code. rev-vdW-DF2 made the structures and vibrations, from starts that learned potentials proposed, and r²SCAN+rVV10, optB88-vdW and RPBE are single points on those structures. optB88-vdW is close kin to rev-vdW-DF2, so their agreement shows little, and RPBE has no dispersion, so it binds large fragments too weakly. A star marks what is adsorbed. Each fragment is alone in its cell on a clean face, where a film that grows is crowded and rough. Energies are electronic, with no zero-point energy unless they say so. The slab is Ru56, with its lowest 28 atoms held, in a cell of 0.93 nm² by 22.5 Å, with a dipole correction. Its k-mesh is 2×2 shifted for structures and 3×3 for energies, which are extrapolated from a Gaussian smearing of 0.2 eV. Each energy had a search for lower electronic states. rev-vdW-DF2's also tested for a magnet, and the other methods have spin only where it found one. Wavenumbers are with the slab held still, so by the reduced mass the stretch of a bond to one of its atoms is too low, by up to about half where that atom is much the lighter. Reactants and products are each at their lowest found, and apart, from runs that aren't among those timed here. Atoms count as bonded within 1.22 times the sum of their covalent radii plus 0.1 Å, and hollows of different stacking aren't told apart.", "search": "The learned potential PET-MAD began 18 scans and 40 guesses with the bonds half made, and refined the lowest, which it also tried at 24 other places. Another learned potential climbed from 32 copies of the lowest tops. DFT tried 4 of the lowest paths, and a lower one may exist. Moves between sites and conformers are taken to be faster than the step. One calculator jumped between all these structures, which is the likely cause of any warning on its trajectory's energy.", "known_errors": ["Against 15 barriers of small molecules on Ru, Rh, Ir and NiAl, derived from measurements (three are those of functionals that match molecular beams, one of them RPBE), the mean absolute error was 0.41 eV (46% of the mean size) in rev-vdW-DF2, 0.50 (55%) in r²SCAN+rVV10, 0.35 (39%) in optB88-vdW and 0.16 (18%) in RPBE. On average rev-vdW-DF2 put the 7 from the gas 0.56 eV (77%) too low, the 5 splittings on the surface 0.29 eV (31%) too low and the 3 recombinations 0.28 eV (22%) too high. In rev-vdW-DF2, 29 differences between them of over 0.2 eV (0.87 on average) were 58% off, and 86% had the right sign. So rev-vdW-DF2 missed our pass mark (0.2 eV and 25%, with differences under 50% off and 85% right in sign). RPBE met it. Trends between faces are barely tested. No measured case had a halogen, a precursor or a large ligand, or was on Mo or a silicide.", "A random 162 steps were searched again on PET-MAD alone, about three times as hard and from another seed. In rev-vdW-DF2 its top was over 0.1 eV lower (about 14% of a typical barrier) in 24, and that much higher in 11. Only 10 of the lower ones were converged saddles that lead to the products, and those were at most 0.5 eV lower.", "As a test of the program alone, VASP made r²SCAN+rVV10 single points on the same structures for 1099 steps of smaller fragments without spin. Its barriers differed from our DFT code's by a mean 0.004 eV (0.6% of their mean size), and by at most 0.03."], "outcome": "The top is a saddle that was converged on DFT's forces, with a negative curvature along its mode. DFT relaxations from its two sides gave the structures before and after it. Those could stop at 0.05 eV/Å, so either may be a shelf and no true minimum.", "top_above_the_reactants_eV": {"rev-vdW-DF2": 1.03, "r²SCAN+rVV10": 1.1, "optB88-vdW": 1.07, "RPBE": 1.15, "range": "0.12 eV, 11% of their mean size (0.07 eV without RPBE)"}, "reaction_energy_eV": {"rev-vdW-DF2": -0.66, "r²SCAN+rVV10": -0.7, "optB88-vdW": -0.7, "RPBE": -0.74, "range": "0.08 eV, 11% of their mean size (0.04 eV without RPBE)", "signs": "agree"}, "rates": {"about": "By transition-state theory, at kT/h over the highest in free energy of the top and the two sides, with no tunnelling, diffusion or count of equivalent paths. Where two fragments meet, a constant is per site, and is to be multiplied by both coverages. The adsorbate's atoms vibrate harmonically on a rigid slab, with imaginary modes and those under 50 cm⁻¹ raised to that, which understates the entropy of what is loosely bound.", "°C": [200, 300, 400], "forward": {"rev-vdW-DF2_zero_point_change_to_the_top_eV": -0.22, "rev-vdW-DF2_prefactor_over_the_top_at_300_°C_per_s": "6.1e+12", "log10_rate_constant_per_s": {"rev-vdW-DF2": [4.1, 5.6, 6.8], "r²SCAN+rVV10": [3.4, 5.1, 6.3], "optB88-vdW": [3.7, 5.3, 6.5], "RPBE": [2.8, 4.6, 5.9], "range": [1.3, 1.0, 0.9], "range_without_RPBE": [0.7, 0.5, 0.5]}}, "backward": {"rev-vdW-DF2_zero_point_change_to_the_top_eV": -0.11, "rev-vdW-DF2_prefactor_over_the_top_at_300_°C_per_s": "2.1e+12", "log10_rate_constant_per_s": {"rev-vdW-DF2": [-4.6, -1.6, 0.5], "r²SCAN+rVV10": [-5.7, -2.5, -0.2], "optB88-vdW": [-5.5, -2.3, -0.1], "RPBE": [-6.8, -3.4, -1.0], "range": [2.2, 1.8, 1.5], "range_without_RPBE": [1.1, 0.9, 0.7]}}}, "in_rev-vdW-DF2": {"apart": {"CCOH*": "C to 4 Ru; C to 2 Ru", "CCO*": "C to 4 Ru", "H*": "H to 3 Ru"}, "along_the_path": {"before": {"eV_against_the_top_on_the_structures_mesh": -1.03, "parting_O3–H4_Å": 0.98, "bonded": "C to 4 Ru; C to 2 Ru"}, "top": {"eV_against_the_top_on_the_structures_mesh": 0.0, "parting_O3–H4_Å": 1.35, "bonded": "C to 4 Ru; C to 2 Ru"}, "after": {"eV_against_the_top_on_the_structures_mesh": -1.58, "parting_O3–H4_Å": 4.69, "bonded": "C to 4 Ru; H to 2 Ru"}}, "at_the_top": {"bonds_to_the_slab_Å": {"C1–Ru(s)": [2.09, 2.1, 2.28, 2.29], "C2–Ru(s)": [1.99, 2.22]}, "own_bonds_Å": {"C1–C2": 1.41, "C2–O3": 1.28}, "bader_charge_e": -0.79, "bader_charges_e": {"C1": -0.48, "C2": 0.48, "O3": -0.99, "H4": 0.2}, "work_function_eV": {"clean": 5.2, "with_it": 5.44}, "d_band_centre_of_the_bonded_atoms_when_clean_eV": -1.38, "largest_move_of_a_slab_atom_Å": 0.08, "wavenumbers_cm-1": "1516i 101 199 290 327 355 424 527 596 929 1021 1464", "structure_Å": "C1 0.00 0.00 0.94; C2 0.24 -1.30 1.43; O3 -0.19 -2.17 2.27; H4 -0.31 -3.25 1.45; Ru(s) 1.26 -1.47 -0.27; Ru(s) 1.24 1.24 -0.22; Ru(s) -1.47 -1.49 0.02; Ru(s) -1.41 1.29 0.07"}}, "run_times": ["a search for a fragment's poses with the learned potential PET-MAD (60 atoms): 257 s on 16 vCPUs (AMD EPYC).", "a search for a step's saddles with the learned potential PET-MAD (60 atoms): 685 s on 16 vCPUs (AMD EPYC).", "rev-vdW-DF2 search for a saddle and its ends in our DFT code, with the learned potential PET-MAD choosing the steps, 2 runs (60 atoms): 369 to 874 s each on 16 vCPUs (AMD EPYC, Intel Xeon).", "rev-vdW-DF2 relaxation of a slab in our DFT code (56 atoms): 27 s on 16 vCPUs (AMD EPYC).", "rev-vdW-DF2 single point on a slab in our DFT code, with a search for lower electronic states, 3 runs (56 to 60 atoms): 19 to 374 s each on 16 vCPUs (AMD EPYC, Intel Xeon).", "r²SCAN+rVV10 single point on a slab in our DFT code, with a search for lower electronic states, 2 runs (56 to 60 atoms): 134 to 382 s each on 16 vCPUs (AMD EPYC, Intel Xeon).", "optB88-vdW single point on a slab in our DFT code, with a search for lower electronic states, 2 runs (56 to 60 atoms): 41 to 45 s each on 16 vCPUs (AMD EPYC).", "RPBE single point on a slab in our DFT code, with a search for lower electronic states, 2 runs (56 to 60 atoms): 65 s each on 16 vCPUs (Intel Xeon).", "searches for saddles and their ends with a learned potential, and not DFT (60 atoms): 18 s on one shared H100.", "rev-vdW-DF2 force constants of an adsorbate by finite differences in our DFT code (60 atoms): 274 s on 16 vCPUs (AMD EPYC)."]}